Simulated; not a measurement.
{"material": "amorphous Ge₀.₇Ti₀.₃O₂ on 4H-SiC", "family": "amorphous insulators on GaN and silicon carbide", "design": {"channel": "4H-SiC", "host": "Ge", "guest": "Ti", "share": 0.3, "nitrogen": 0}, "what": "one cell of amorphous Ge₀.₇Ti₀.₃O₂", "formula": "Ti11Ge26O74", "method": "Quenched from the melt with the learned potential PET-MAD, which also gave the vibrations, and relaxed with its cell in r²SCAN (our DFT code). The gap with vibrations is from one snapshot, so its difference from the gap at rest is noisy. A gap is at Γ. It passes over one filled level for every 20 anions, and up to as many empty ones that are spread over fewer than ten atoms. The optical permittivity is from r²SCAN in VASP.", "check_against_measurements": {"summary": "Barriers for holes were compared with 18 photoemission values from three groups, mostly of simple oxides on GaN. A change of insulator within one group's values was 0.63 eV off, against 1.03 eV for predicting no change, but among the metal oxides alone it was hardly better than predicting no change. Barriers for electrons failed the same check (1.6 eV off, no better than no change), and oxynitrides, the interface's own dipole and the other properties are unchecked.", "properties": {"barrier for holes": {"bar": "missed, with an error in a change of 0.63 eV, where 0.5 was allowed and predicting no change gives 1.03", "least_change_taken_as_resolved": "0.65 eV"}}, "failed": {"barrier for electrons": "an error in a change of 1.63 eV, against a bar of 0.50 and 1.60 for predicting no change"}}, "known_limit": "Against 12 measured cases on GaN and SiC, ten of this method's conduction edges were within about 0.8 eV, as often high as low. MgO's was about 3 eV too low, and that of an oxide of Al and Ti 1.5 eV too high. So a change in the barrier for electrons between insulators was no better than predicting none.", "caveats": ["By our own rule, a cell is partly crystallised if its cations' strongest Bragg peak is over half a perfect crystal's. Glassy ones have 0.15 to 0.4 of it, and some lie between.", "The hybrid's gaps of these glasses can miss those of real films by about 2 eV either way. Silica's is 9.9 eV against a measured 8.9 (Afanas'ev and Stesmans, 2000), and MgO's barriers on GaN are 2.3 eV for holes and 0.1 for electrons, against a measured 1.2 and 2.8 (Supardan and colleagues, 2019)."], "quench_ps": 14.7, "partly_crystallised": false, "density_g_cm3": 3.444, "optical_permittivity_zz": 2.897, "gap_ev": {"r2scan": 4.107, "hse06": 5.33, "dielectric_dependent_pbe0": 7.091, "dielectric_dependent_pbe0_with_vibrations": 6.605}, "cations": {"Ge": {"anions_around": 4.0, "median_bond_angstrom": 1.751}, "Ti": {"anions_around": 4.364, "median_bond_angstrom": 1.829}}, "largest_force_left_ev_angstrom": 0.054, "structure_from_learned_potential": {"lattice_angstrom": [[12.016, 0.0, 0.0], [0.0, 12.016, 0.0], [0.0, 0.0, 12.016]], "sites_fractional": [["Ti", 0.452, 0.627, 0.5757], ["O", 0.6157, 0.7903, 0.1635], ["O", 0.9744, 0.1767, 0.7691], ["Ge", 0.9976, 0.4738, 0.681], ["Ge", 0.3426, 0.8737, 0.3383], ["Ti", 0.9804, 0.7558, 0.3977], ["O", 0.672, 0.0001, 0.2371], ["Ge", 0.4559, 0.2037, 0.3413], ["Ge", 0.3071, 0.7648, 0.0423], ["O", 0.3089, 0.9056, 0.0801], ["Ge", 0.2814, 0.2266, 0.1545], ["O", 0.6878, 0.884, 0.8237], ["O", 0.4767, 0.5542, 0.4445], ["Ge", 0.7958, 0.6439, 0.5666], ["Ge", 0.5475, 0.4304, 0.4209], ["Ge", 0.4092, 0.6277, 0.2215], ["O", 0.2802, 0.8612, 0.6939], ["O", 0.3623, 0.9308, 0.4779], ["Ge", 0.2132, 0.8483, 0.8197], ["O", 0.1034, 0.2843, 0.9343], ["O", 0.9865, 0.9084, 0.399], ["O", 0.9265, 0.9184, 0.9235], ["O", 0.2008, 0.1193, 0.0964], ["Ge", 0.1992, 0.4508, 0.2694], ["O", 0.9196, 0.311, 0.1562], ["O", 0.4673, 0.3477, 0.3331], ["Ge", 0.3029, 0.0646, 0.5116], ["O", 0.6781, 0.5567, 0.5657], ["O", 0.8531, 0.8489, 0.1455], ["O", 0.5311, 0.4385, 0.8838], ["O", 0.5992, 0.8237, 0.392], ["O", 0.9921, 0.7103, 0.0289], ["O", 0.2894, 0.4207, 0.8438], ["O", 0.7426, 0.7763, 0.5986], ["Ti", 0.0707, 0.6425, 0.1414], ["Ti", 0.0906, 0.0073, 0.3618], ["O", 0.7512, 0.0822, 0.7243], ["O", 0.2109, 0.3049, 0.2563], ["O", 0.4458, 0.5361, 0.6951], ["O", 0.094, 0.4966, 0.1786], ["Ge", 0.1923, 0.9858, 0.0436], ["O", 0.9164, 0.1413, 0.5509], ["O", 0.3629, 0.7292, 0.322], ["O", 0.307, 0.6526, 0.5555], ["Ti", 0.4261, 0.8948, 0.659], ["Ge", 0.7033, 0.08, 0.3549], ["O", 0.7737, 0.5995, 0.1869], ["O", 0.0913, 0.7105, 0.4848], ["O", 0.426, 0.3037, 0.7026], ["O", 0.3225, 0.5132, 0.2246], ["Ge", 0.8903, 0.09, 0.6866], ["O", 0.868, 0.7433, 0.7785], ["O", 0.5731, 0.362, 0.5468], ["Ge", 0.9282, 0.283, 0.5189], ["O", 0.6777, 0.4513, 0.3575], ["O", 0.0219, 0.1132, 0.2764], ["Ti", 0.7509, 0.7377, 0.1243], ["O", 0.4467, 0.9397, 0.2614], ["O", 0.3619, 0.0703, 0.6484], ["O", 0.2862, 0.7501, 0.9005], ["O", 0.7951, 0.1821, 0.3144], ["O", 0.1602, 0.061, 0.489], ["O", 0.9746, 0.3089, 0.3842], ["Ge", 0.9756, 0.2853, 0.8635], ["O", 0.8821, 0.5534, 0.6421], ["O", 0.1838, 0.9707, 0.8976], ["O", 0.0219, 0.3537, 0.602], ["O", 0.0722, 0.9293, 0.1061], ["O", 0.9493, 0.9564, 0.6888], ["Ge", 0.6972, 0.4134, 0.6023], ["Ge", 0.9616, 0.8536, 0.0491], ["Ge", 0.9283, 0.2256, 0.2741], ["Ti", 0.1756, 0.5927, 0.5229], ["O", 0.5762, 0.1426, 0.3926], ["O", 0.7451, 0.7208, 0.9803], ["Ge", 0.5827, 0.8888, 0.2617], ["Ti", 0.6533, 0.873, 0.5227], ["O", 0.5341, 0.1257, 0.8054], ["Ge", 0.2458, 0.2995, 0.9134], ["O", 0.7123, 0.3959, 0.7444], ["Ge", 0.8137, 0.3457, 0.0568], ["O", 0.1769, 0.493, 0.4073], ["O", 0.6947, 0.3583, 0.1395], ["O", 0.8591, 0.676, 0.4405], ["Ge", 0.4071, 0.1694, 0.7538], ["O", 0.7761, 0.4629, 0.9708], ["O", 0.3103, 0.3144, 0.0431], ["Ge", 0.4238, 0.4254, 0.7847], ["O", 0.6693, 0.6255, 0.7992], ["O", 0.505, 0.77, 0.5969], ["O", 0.1192, 0.5464, 0.6559], ["O", 0.7381, 0.9857, 0.4608], ["O", 0.4013, 0.1664, 0.2116], ["O", 0.0844, 0.7897, 0.7894], ["O", 0.2118, 0.9289, 0.3065], ["Ti", 0.6712, 0.4927, 0.2147], ["O", 0.5397, 0.5637, 0.2184], ["O", 0.0148, 0.7078, 0.262], ["O", 0.3529, 0.1789, 0.441], ["Ge", 0.7351, 0.7495, 0.8384], ["Ti", 0.6748, 0.4853, 0.8593], ["Ge", 0.957, 0.857, 0.7939], ["O", 0.8612, 0.2568, 0.9503], ["O", 0.968, 0.4233, 0.8138], ["O", 0.204, 0.7013, 0.123], ["O", 0.4216, 0.6936, 0.0906], ["O", 0.2965, 0.1778, 0.8485], ["O", 0.7966, 0.3393, 0.532], ["O", 0.4772, 0.9172, 0.7889], ["O", 0.575, 0.973, 0.6137], ["Ti", 0.6204, 0.0056, 0.7593]]}, "structure_after_r2scan": {"lattice_angstrom": [[12.124, 0.126, 0.045], [0.126, 11.651, 0.062], [0.045, 0.062, 12.287]], "sites_fractional": [["Ti", 0.4426, 0.638, 0.5752], ["O", 0.6138, 0.7856, 0.1757], ["O", 0.9721, 0.1754, 0.7697], ["Ge", 0.008, 0.4733, 0.6766], ["Ge", 0.3414, 0.8741, 0.337], ["Ti", 0.9809, 0.7551, 0.3921], ["O", 0.6714, 0.0009, 0.2426], ["Ge", 0.4547, 0.2074, 0.3385], ["Ge", 0.3107, 0.7531, 0.0354], ["O", 0.3063, 0.8943, 0.083], ["Ge", 0.2857, 0.2235, 0.1522], ["O", 0.6858, 0.8883, 0.8146], ["O", 0.489, 0.5606, 0.4561], ["Ge", 0.805, 0.6445, 0.5572], ["Ge", 0.5536, 0.4289, 0.4317], ["Ge", 0.409, 0.621, 0.2188], ["O", 0.2802, 0.866, 0.6994], ["O", 0.358, 0.9265, 0.4754], ["Ge", 0.2142, 0.8469, 0.8228], ["O", 0.1038, 0.2809, 0.9299], ["O", 0.9873, 0.911, 0.4011], ["O", 0.9251, 0.9164, 0.9284], ["O", 0.2052, 0.1129, 0.1029], ["Ge", 0.2018, 0.4454, 0.2742], ["O", 0.914, 0.3191, 0.1594], ["O", 0.4631, 0.3554, 0.3498], ["Ge", 0.2987, 0.0646, 0.5063], ["O", 0.6934, 0.5528, 0.5664], ["O", 0.8477, 0.8492, 0.1468], ["O", 0.5242, 0.4334, 0.8693], ["O", 0.5936, 0.8274, 0.3996], ["O", 0.9803, 0.7008, 0.0377], ["O", 0.2841, 0.4291, 0.8495], ["O", 0.7487, 0.7782, 0.5961], ["Ti", 0.0714, 0.6369, 0.1423], ["Ti", 0.0902, 0.0111, 0.3635], ["O", 0.7532, 0.0899, 0.7151], ["O", 0.2143, 0.2963, 0.2565], ["O", 0.429, 0.5534, 0.6975], ["O", 0.0909, 0.49, 0.1919], ["Ge", 0.1905, 0.9787, 0.0471], ["O", 0.9297, 0.1326, 0.5526], ["O", 0.3601, 0.7263, 0.3138], ["O", 0.3018, 0.6683, 0.5394], ["Ti", 0.4244, 0.9035, 0.6641], ["Ge", 0.7026, 0.0837, 0.356], ["O", 0.7706, 0.5914, 0.1845], ["O", 0.0791, 0.7014, 0.4876], ["O", 0.4027, 0.3179, 0.6893], ["O", 0.3214, 0.5063, 0.2216], ["Ge", 0.8937, 0.0877, 0.6861], ["O", 0.8674, 0.7358, 0.7917], ["O", 0.58, 0.3585, 0.5562], ["Ge", 0.9364, 0.2788, 0.5189], ["O", 0.68, 0.4403, 0.3618], ["O", 0.0207, 0.1157, 0.2739], ["Ti", 0.7469, 0.7363, 0.1251], ["O", 0.4453, 0.9439, 0.2645], ["O", 0.3588, 0.0766, 0.6391], ["O", 0.298, 0.7473, 0.8954], ["O", 0.7955, 0.1857, 0.3176], ["O", 0.1571, 0.065, 0.4881], ["O", 0.973, 0.312, 0.385], ["Ge", 0.9766, 0.2856, 0.8626], ["O", 0.9056, 0.568, 0.6297], ["O", 0.1829, 0.9689, 0.904], ["O", 0.0299, 0.3507, 0.5975], ["O", 0.0694, 0.924, 0.1062], ["O", 0.9493, 0.9485, 0.6967], ["Ge", 0.7042, 0.4073, 0.6081], ["Ge", 0.9573, 0.8509, 0.0533], ["Ge", 0.926, 0.2314, 0.2755], ["Ti", 0.1782, 0.5902, 0.5211], ["O", 0.5752, 0.1475, 0.3921], ["O", 0.7318, 0.7299, 0.9832], ["Ge", 0.581, 0.8898, 0.2692], ["Ti", 0.6533, 0.8763, 0.525], ["O", 0.5338, 0.1445, 0.7849], ["Ge", 0.2449, 0.2997, 0.9124], ["O", 0.7196, 0.3936, 0.7474], ["Ge", 0.811, 0.3462, 0.0571], ["O", 0.1849, 0.4867, 0.4097], ["O", 0.6924, 0.3505, 0.1396], ["O", 0.8546, 0.6796, 0.4272], ["Ge", 0.4016, 0.1786, 0.7417], ["O", 0.765, 0.4612, 0.9694], ["O", 0.306, 0.3125, 0.0399], ["Ge", 0.4116, 0.4344, 0.78], ["O", 0.6638, 0.6274, 0.8027], ["O", 0.5047, 0.7762, 0.6029], ["O", 0.1344, 0.538, 0.655], ["O", 0.7377, 0.9888, 0.4622], ["O", 0.4137, 0.1784, 0.2054], ["O", 0.0874, 0.7831, 0.8003], ["O", 0.2109, 0.9319, 0.3063], ["Ti", 0.6707, 0.4839, 0.2211], ["O", 0.5391, 0.5565, 0.2269], ["O", 0.0316, 0.717, 0.2603], ["O", 0.3469, 0.1748, 0.4273], ["Ge", 0.7325, 0.7506, 0.8422], ["Ti", 0.6673, 0.4818, 0.8576], ["Ge", 0.9576, 0.8496, 0.8036], ["O", 0.8693, 0.2574, 0.9555], ["O", 0.9701, 0.4259, 0.8066], ["O", 0.2027, 0.6843, 0.1017], ["O", 0.4245, 0.681, 0.0872], ["O", 0.3013, 0.1785, 0.8451], ["O", 0.8037, 0.3294, 0.5412], ["O", 0.4757, 0.9313, 0.7885], ["O", 0.5738, 0.9812, 0.6127], ["Ti", 0.6219, 0.0173, 0.7508]]}, "run_times": ["r²SCAN and HSE06 on the channel's crystal in our DFT code (8 atoms): 8 s on 16 vCPUs (Intel Xeon).", "melt, quench and vibrations of the glass with PET-MAD, 6 runs (111 atoms): 2,378 to 5,101 s each on 4 vCPUs (AMD EPYC).", "r²SCAN relaxation of the glass in our DFT code, 6 runs (111 atoms): 291 to 815 s each on 16 vCPUs (Intel Xeon).", "levels of the glass in our DFT code, once with HSE06 and twice with dielectric-dependent PBE0, 6 runs (111 atoms): 622 to 1,038 s each on 16 vCPUs (Intel Xeon).", "melt and quench of the insulator on the channel with PET-MAD, 10 runs (282 atoms): 1,176 to 2,653 s each on 16 vCPUs (AMD EPYC).", "r²SCAN relaxation of the stack in our DFT code, 10 runs (378 atoms): 269 to 548 s each on 16 vCPUs (Intel Xeon)."]}